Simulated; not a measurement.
{"formula": "LiCuCO3", "space_group": "Ibca", "property": "band gap", "method": {"name": "HSE06, without phonons or spin–orbit coupling, but for the values that name the coupling", "program": "dft", "known_error": "In our tests on crystals other than halides to which it gave 4 to 6 eV, HSE06 missed 14 measured band gaps by 0.4 eV on average, nearly always too narrow, and 28 edges of absorption by as much, either way."}, "notes": ["HSE06's band edges were sought on its k-mesh, at points where the ground state's bands lie at or near their edges, and where its own levels pointed to a narrower gap. So a place that symmetry doesn't fix is usually taken from those bands, and is only rough.", "Coordinates of k are in the reciprocal axes of the conventional cell.", "The remaining notes are on the crystal's structure and ground state.", "r²SCAN binds monovalent Cu in oxides too weakly against divalent Cu and the metal, by about 0.1 eV for each Cu atom in our test against measurement. So it makes Cu₂O unstable against CuO and Cu, though the real one is stable."], "caution": "The crystal's structure or ground state is in some doubt; see the notes after the results.", "values": {"band_gap_eV": 4.25, "gap_type": "direct", "valence_top_at": "near k = (0.44, 0, 0)", "conduction_bottom_at": "near k = (0.44, 0, 0)", "least_direct_gap_eV": 4.25, "band_gap_with_spin_orbit_eV": 4.25}, "structure": {"cell": {"a": 5.44, "b": 5.627, "c": 16.625}, "sites": [["Li", "8c", 0.2456, 0, 0.25], ["Cu", "8d", 0.25, 0.1363, 0], ["C", "8e", 0, 0.25, 0.1422], ["O", "8e", 0, 0.25, 0.2207], ["O", "16f", 0.1674, 0.1289, 0.1075]], "relaxed_in": "r²SCAN", "starting_structure": "a calculated one from the Materials Project"}, "ground_state": {"method": "r²SCAN", "program": "dft", "energy_above_hull_meV_per_atom": 56, "band_gap_eV": 2.9, "magnetic_order": "none"}, "notes_on_the_results": {"notes": ["Spin–orbit coupling doesn't change the gap in r²SCAN on this structure, and so is taken not to change HSE06's.", "The remaining notes are on the crystal's structure and ground state.", "Another structure of this formula, one from the Materials Project in space group P2_1/c, lies 21 meV per atom below the crystal."]}, "run_times": {"this_property": ["HSE06 single point with band energies (24 atoms, 48 k-points, bands at 5 k-points): 28 s on 16 vCPUs (Intel Xeon 6975P-C).", "r²SCAN+SOC single point with band energies (24 atoms, 36 k-points, with a search for the band edges over many further k-points): 17 s on 16 vCPUs (Intel Xeon).", "Together these used 12 vCPU-minutes.", "Of these, the runs added for a study of the band edges with spin–orbit coupling (methods run: r²SCAN+SOC) used 4.5 vCPU-minutes.", "A calculation may also rest on runs that weren't added for it."]}}